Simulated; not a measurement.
{"formula": "Ba2Ca3InAl5", "space_group": "P-6m2", "property": "relaxed structure and formation energy", "method": {"name": "r²SCAN", "program": "dft", "known_error": "On alloys and other crystals with few anions or none in our tests, it missed measured formation enthalpies by 0.05 eV per atom and volumes by 1.5% on average. Its competing phases and elements may have used any of our builds. Put on one zero, their energies agreed within 0.13 meV per atom in nine of ten, but about one magnetic run in fifty ended in another state."}, "notes": ["A learned potential took the relaxation's first steps, and DFT finished it. No distortion of lower symmetry was looked for, except any that an order of spins or orbitals brings, so the crystal may be unstable against one.", "The hull is built from a list of measured and predicted phases of these elements, in the same method. Most of those were relaxed by a learned potential and then loosely by DFT, which in a few left the potential's cell as it was.", "The states at the Fermi level are averaged over about 0.1 eV.", "A label such as Ca1 counts that element's sites, in the structure's order.", "The formation energy is relative to bcc Ba, fcc Ca, tetragonal In and fcc Al.", "Our list of phases has no other structure of this formula, so none was compared."], "structure": {"cell": {"a": 5.77, "c": 10.803}, "sites": [["Ba", "2g", 0, 0, 0.1915], ["Ca", "1c", "1/3", "2/3", 0], ["Ca", "2i", "2/3", "1/3", 0.3357], ["In", "1e", "2/3", "1/3", 0], ["Al", "2h", "1/3", "2/3", 0.3065], ["Al", "3k", 0.1618, 0.8382, 0.5]], "relaxed_in": "r²SCAN", "before_relaxation": {"source": "a calculated one from the Open Quantum Materials Database", "space_group": "P-6m2", "cell": {"a": 5.788, "c": 10.779}, "sites": [["Ba", "2g", 0, 0, 0.1936], ["Ca", "1c", "1/3", "2/3", 0], ["Ca", "2i", "2/3", "1/3", 0.3363], ["In", "1e", "2/3", "1/3", 0], ["Al", "2h", "1/3", "2/3", 0.3047], ["Al", "3k", 0.1611, 0.8389, 0.5]]}}, "values": {"formation_energy_eV_per_atom": -0.367, "energy_above_hull_meV_per_atom": 9, "cohesive_energy_eV_per_atom": 3.16, "band_gap_eV": 0.0, "states_at_fermi_level_per_eV_per_atom": 0.52, "unenhanced_sommerfeld_coefficient_mJ_per_K2_per_mol_of_atoms": 1.23, "density_g_per_cm3": 3.44, "volume_Å3_per_atom": 28.31, "magnetic_order": "none", "dimensions_of_bonding": 3, "is_polar": false, "nearest_neighbours_Å": {"Al–Al": 2.7, "Ca–Al": 3.31, "Ca–In": 3.33, "Ba–Al": 3.55}, "neighbours": {"Ba": "6 Al (3 at 3.55 and 3 at 3.70 Å), 6 Ca (3 at 3.68 and 3 at 3.92 Å), 3 In at 3.92 Å and 1 Ba at 4.14 Å", "Ca1": "2 Al at 3.31 Å, 3 In at 3.33 Å and 6 Ba at 3.92 Å", "Ca2": "9 Al (3 at 3.35 and 6 at 3.39 Å), 1 Ca at 3.55 Å, 1 In at 3.63 Å and 3 Ba at 3.68 Å", "In": "5 Ca (3 at 3.33 and 2 at 3.63 Å) and 6 Ba at 3.92 Å", "Al1": "3 Al at 2.70 Å, 4 Ca (1 at 3.31 and 3 at 3.35 Å) and 3 Ba at 3.55 Å", "Al2": "6 Al (2 at 2.70, 2 at 2.80 and 2 at 2.97 Å), 4 Ca at 3.39 Å and 2 Ba at 3.70 Å [icosahedron]"}, "lowest_mixture_of_other_formulas": [{"formula": "CaAl2", "space_group": "Fd-3m", "share_of_atoms": 0.682, "formation_energy_eV_per_atom": -0.363, "structure_is_from": "the Materials Project"}, {"formula": "Ba28In11", "space_group": "Imm2", "share_of_atoms": 0.248, "formation_energy_eV_per_atom": -0.395, "structure_is_by_analogy": true}, {"formula": "Ca8In3", "space_group": "P-1", "share_of_atoms": 0.062, "formation_energy_eV_per_atom": -0.423, "structure_is_from": "the Materials Project"}, {"formula": "BaIn", "space_group": "Cmcm", "share_of_atoms": 0.008, "formation_energy_eV_per_atom": -0.579, "structure_is_from": "the Materials Project"}], "energy_above_that_mixture_meV_per_atom": 9}, "notes_on_the_results": {"notes": ["No moments survive from a start with parallel spins."]}, "run_times": {"relaxation_and_ground_state": ["The learned potential PET-MAD, first guess at the structure, which DFT may not use (11 atoms): 17 s on 4 vCPUs (AMD EPYC).", "r²SCAN single point, 4 runs (11 atoms): from 8 s (144 k-points, light settings) to 30 s (144 k-points, spin-polarised, light settings) on 4 vCPUs (AMD EPYC), summing to 75 s.", "r²SCAN relaxation (11 atoms, 196 k-points, 4 steps): 10 s on 16 vCPUs (AMD EPYC).", "r²SCAN single point with band energies (11 atoms, 196 k-points, bands at 76 k-points): 11 s on 16 vCPUs (AMD EPYC).", "Together these used 12 vCPU-minutes."]}}